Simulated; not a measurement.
{"formula": "V2PdPt3", "space_group": "Pmm2", "property": "surface energy and work function", "of": {"face": "(0 0 1)", "terminations": ["Pt, with V at 1.37 Å, Pt at 2.72 Å and Pt at 4.22 Å beneath it as cut", "Pd, with V at 1.38 Å beneath it as cut"]}, "method": {"name": "r²SCAN on a slab", "program": "dft", "known_error": "In our r²SCAN tests on four faces of Fe and Ni, work functions were 0.25 to 1.0 eV too low, and Fe's mean surface energy matched measurement; other magnets' are untested."}, "notes": ["The slab was started in the crystal's magnetic order, and no other was tried at the face.", "The surface stress is rough: in our test on one face of a metal, it went from 0.8 to 1.9 N/m with the mesh and the thickness.", "The moments are sizes, for each element's outermost atoms, however deep those lie. Each is within a sphere whose radius is about 0.4 of its atom's shortest bond, so a change in that bond at the face changes the value by that alone.", "The cut breaks 38.3 Pd–Pt (2.74 to 2.75 Å), 9.6 V–Pd (2.79 Å) and 9.6 V–Pt (2.80 Å) bonds per nm², for the two new faces together.", "The slab's two sides differ, so its energy and stress are their means, and any pair of numbers is in the order of the terminations.", "The slab is bare and stoichiometric. A learned potential (PET-OMat) chose its cut and starting positions, from which r²SCAN relaxed it, with its middle held. A reconstruction may have been missed, and no other thickness was tried.", "The values leave out spin–orbit coupling.", "The remaining notes are on the crystal's structure and ground state.", "r²SCAN can give a metal moments that are too large, or that the real one lacks, and can choose the wrong order."], "values": {"mean_surface_energy_J_per_m2": 2.11, "work_function_eV": [5.1, 4.65], "mean_tensile_surface_stress_averaged_over_directions_N_per_m": 2.8, "outer_atoms_move_out_from_slab_middle_A": [{"Pt": -0.02}, {"Pd": 0.03}], "moment_within_spheres_of_topmost_atoms_μB": [{"V": 1.64}, {"V": 1.64}], "their_moment_within_spheres_in_the_crystal_μB": [{"V": 1.18}, {"V": 1.22}]}, "structure": {"cell": {"a": 2.731, "b": 3.822, "c": 8.335}, "sites": [["V", "1a", 0, 0, 0], ["V", "1d", 0.5, 0.5, 0.4995], ["Pd", "1a", 0, 0, 0.6648], ["Pt", "1a", 0, 0, 0.3422], ["Pt", "1d", 0.5, 0.5, 0.1624], ["Pt", "1d", 0.5, 0.5, 0.836]], "relaxed_in": "r²SCAN", "starting_structure": "a calculated one from the Open Quantum Materials Database", "slab": {"atoms": 24, "thickness_A": 16.7, "surface_cell": {"a": 4.69, "b": 4.71, "gamma": 71.1}}}, "ground_state": {"method": "r²SCAN", "program": "dft", "energy_above_hull_meV_per_atom": 5, "magnetic_order": "antiferromagnetic"}, "notes_on_the_results": {"notes": ["Another cut of this face gives 2.1 J/m², as the mean of its two sides."]}, "run_times": {"this_property": ["The learned potential PET-OMat, first guess at the structure, which DFT may not use (12 atoms): 13 s on 4 vCPUs (Intel Xeon).", "The learned potential PET-OMat, screening and relaxations of candidate slabs, 3 runs (at most 96 atoms): from 30 s (1 face) to 1.9 min (12 faces) on 16 vCPUs, summing to 3.4 min.", "r²SCAN relaxation in a fixed cell, 4 runs (spin-polarised, cell with vacuum): from 55 s (24 atoms, 64 k-points, 4 steps) to 3.6 min (36 atoms, 35 k-points, 4 steps) on 16 vCPUs (AMD EPYC), summing to 8.1 min.", "r²SCAN single point, 7 runs (spin-polarised): from 56 s (24 atoms, 144 k-points, cell with vacuum) to 3.5 min (36 atoms, 84 k-points, cell with vacuum) on 16 vCPUs (AMD EPYC), summing to 12 min.", "Together these used 6.3 vCPU-hours.", "These runs were for 4 cuts of its faces together."]}}